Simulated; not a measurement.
{"formula": "Cs2IF7", "space_group": "C2/c", "property": "spin–orbit splittings at the band edges", "method": {"name": "r²SCAN with spin–orbit coupling", "program": "dft", "known_error": "In our tests on 11 semiconductors with no atom heavier than tellurium, r²SCAN's split-off energies were typically 5% under the measured ones (in Carrier and Wei, arXiv:cond-mat/0403409), while its gaps are usually too narrow, and its spin splittings have had only one test against measurement (Sakano et al., arXiv:1205.3005)."}, "notes": ["The bands, and so the gap, were made self-consistent with spin–orbit coupling, with no atom moved.", "The crystal has an inversion, which with time reversal keeps every level twofold, so no band's spins are split.", "Coordinates of k are in the reciprocal axes of the conventional cell.", "The remaining notes are on the crystal's structure and ground state.", "The gap of a halide in r²SCAN is typically 25 to 35% too narrow, by our tests.", "With spin–orbit coupling a gap in r²SCAN is usually too narrow, so it needn't be nearer the real one than the gap without."], "caution": "The crystal's structure or ground state is in some doubt; see the notes after the results.", "values": {"r²SCAN_gap_without_the_coupling_eV": 4.08, "r²SCAN_gap_with_the_coupling_eV": 3.9, "valence_top_at": "zone-boundary point k = (1, 0, 0)", "conduction_bottom_at": "Γ", "valence_spin_splitting_meV": 0, "valence_spin_splitting_coefficient_α_eV_Å": 0, "conduction_spin_splitting_meV": 0, "conduction_spin_splitting_coefficient_α_eV_Å": 0}, "structure": {"cell": {"a": 15.366, "b": 6.996, "c": 9.557, "beta": 131.59}, "sites": [["Cs", "8f", 0.1709, 0.0275, 0.2431], ["I", "4e", 0, 0.5428, 0.25], ["F", "4e", 0, 0.8298, 0.25], ["F", "8f", 0.0742, 0.3806, 1.0115], ["F", "8f", 0.1051, 0.2963, 0.4157], ["F", "8f", 0.154, 0.3948, 0.8229]], "relaxed_in": "r²SCAN", "starting_structure": "a calculated one from the Alexandria database"}, "ground_state": {"method": "r²SCAN", "program": "dft", "energy_above_hull_meV_per_atom": 0, "magnetic_order": "none"}, "notes_on_the_results": {"notes": ["Without the coupling, neither edge is a threefold level that lies clear of the other bands, so no split-off energy is given.", "The remaining notes are on the crystal's structure and ground state.", "The crystal's relaxation moved far from the starting structure."]}, "run_times": {"this_property": ["r²SCAN+SOC single point with band energies (20 atoms, 30 k-points, with a search for the band edges over many further k-points): 52 s on 16 vCPUs (Intel Xeon)."]}}